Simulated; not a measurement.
{"step": "HCHO* → HCO* + H*", "covered_by": "I*, 7 in the cell, or 6.2 a nm²", "face": "Mo(110)", "about": "Part of a network of reactions for the thermal atomic layer deposition of Mo on itself. The slab was cut from the crystal at rev-vdW-DF2's lattice (a = 3.149 Å), and is 6.7 Å thick, with its lowest 50% of atoms held. In rev-vdW-DF2's tests of this slab with Cl, CO and an adatom, a finer k-mesh than the energies' moved an energy of adsorption by up to 0.03 eV (1.5%), a wider cell (where the site was the same) by 0.02 eV (0.8%), and more held layers by 0.02 eV (0.9%), where the percentages are of those energies' mean size. ", "method": "Plane-wave PAW DFT in our DFT code. rev-vdW-DF2 made the structures and vibrations, from starts that learned potentials proposed, and r²SCAN+rVV10, optB88-vdW and RPBE are single points on those structures. optB88-vdW is close kin to rev-vdW-DF2, so their agreement shows little. RPBE has no dispersion, so it binds large fragments too weakly, to the slab and to each other. A star marks what is adsorbed. Energies are electronic, with no zero-point energy unless they say so. PET-MAD ran with D3 dispersion. The slab is Mo64, with its lowest 32 atoms held, in a cell of 1.12 nm² by 22.5 Å, with a dipole correction. Its k-mesh is 2×2 shifted for structures and 3×3 for energies, which are extrapolated from a Gaussian smearing of 0.2 eV. Each energy had a search for lower electronic states. rev-vdW-DF2's also tested for a magnet, and the other methods have spin only where it found one. In a bond or a structure the slab's atoms are marked (s) and the layer's (l), and z is from the slab's highest atom under the layer alone. Atoms count as bonded within 1.22 times the sum of their covalent radii plus 0.1 Å, and hollows of different stacking aren't told apart. Wavenumbers are with the slab held still, so by the reduced mass the stretch of a bond to one of its atoms is too low, by up to about half where that atom is much the lighter. The layer is held still too, so the stretch of a heavy atom's bond to one of its light atoms can be several times too low. The layer's copies are spectators, and whatever the equation names is added to them. Every structure has that same count, which stay whole on the slab but are arranged anew, and its energy is taken against the layer alone, as its own search arranged it, which needn't be the lowest way. What is added can squeeze the spectators into the rest of a small cell, which can cost more than on a wide face at this coverage. Only a metal atom that is added, bare or in a complex, may bond to spectators, and not if one of its ligands is their like. Any other bond to one counts as another species, and so as another step. Whether such a layer would form, or last at a process's temperature, isn't tested here. Each reactant and product is at its lowest found, in a cell of its own with the whole layer.", "the_layer_alone_in_rev-vdW-DF2": {"copies_by_their_bonds": {"I to 3 Mo": 6, "I to 4 Mo": 1}}, "search": "The learned potential PET-MAD began 18 scans and 40 guesses with the bonds half made, tried tops in 64 further arrangements of the spectators, and refined the lowest. DFT tried 2 of its lowest paths, and a lower one may exist. Moves between sites, of the spectators too, are taken to be faster than the step.", "known_errors": ["Against 15 barriers of small molecules on Ru, Rh, Ir and NiAl, derived from measurements (three are those of functionals that match molecular beams, one of them RPBE), the mean absolute error was 0.41 eV (46% of the mean size) in rev-vdW-DF2, 0.50 (55%) in r²SCAN+rVV10, 0.35 (39%) in optB88-vdW and 0.16 (18%) in RPBE. On average rev-vdW-DF2 put the 7 from the gas 0.56 eV (77%) too low, the 5 splittings on the surface 0.29 eV (31%) too low and the 3 recombinations 0.28 eV (22%) too high. In rev-vdW-DF2, 29 differences between them of over 0.2 eV (0.87 on average) were 58% off, and 86% had the right sign. So rev-vdW-DF2 missed our pass mark (0.2 eV and 25%, with differences under 50% off and 85% right in sign). RPBE met it. Trends between faces are barely tested. No measured case had a halogen, a precursor or a large ligand, or was on Mo or a silicide.", "That check is of clean faces. Among spectators only two values were checked, water's binding among O on Ru and CO's barrier to burning among O on Rh (with 0.44 of a layer, against the measured 0.5), and the mean absolute error was 0.18 eV (20% of the mean size) in rev-vdW-DF2, 0.33 (37%) in r²SCAN+rVV10, 0.18 (21%) in optB88-vdW and 0.27 (30%) in RPBE. These are too few for a pass.", "A lower arrangement may exist. A fragment that is no step's reactant has seldom had such a start.", "Of 161 random states and tops on covered faces, a search twice as long from another seed found one lower by over 0.1 eV for 29 (18%), by 1.12 eV at most, and only a higher one for 25. It found one for 1 of the 2 that had none.", "In 14 random cases with no spin in the narrower cells, VASP's r²SCAN+rVV10 gave the saddles' heights over their two ends within 0.008 eV of this program's on average (1.0% of their mean size), and 0.04 eV at worst."], "outcome": "The top is a saddle that was converged on DFT's forces, with a negative curvature along its mode. DFT relaxations from its two sides gave the structures before and after it. Those could stop at 0.05 eV/Å, so either may be a shelf and no true minimum.", "top_above_the_reactants_eV": {"covered": {"rev-vdW-DF2": 0.37, "r²SCAN+rVV10": 0.38, "optB88-vdW": 0.46, "RPBE": 0.37, "range": "0.09 eV, 23% of their mean size (0.09 eV without RPBE)"}, "clean": {"rev-vdW-DF2": 0.41, "r²SCAN+rVV10": 0.43, "optB88-vdW": 0.43, "RPBE": 0.42}}, "top_above_the_free_molecule_eV": {"covered": {"rev-vdW-DF2": -1.05, "r²SCAN+rVV10": -1.24, "optB88-vdW": -0.95, "RPBE": 0.05, "range": "1.29 eV, 157% of their mean size (0.29 eV without RPBE)", "signs": "differ, but only by RPBE's"}, "clean": {"rev-vdW-DF2": -1.98, "r²SCAN+rVV10": -2.25, "optB88-vdW": -1.9, "RPBE": -1.15}}, "top_above_the_products_eV": {"covered": {"rev-vdW-DF2": 0.95, "r²SCAN+rVV10": 1.1, "optB88-vdW": 0.95, "RPBE": 0.87, "range": "0.23 eV, 24% of their mean size (0.15 eV without RPBE)"}, "clean": {"rev-vdW-DF2": 0.87, "r²SCAN+rVV10": 0.93, "optB88-vdW": 0.88, "RPBE": 0.84}}, "reaction_energy_eV": {"covered": {"rev-vdW-DF2": -0.58, "r²SCAN+rVV10": -0.72, "optB88-vdW": -0.49, "RPBE": -0.5, "range": "0.23 eV, 40% of their mean size (0.23 eV without RPBE)", "signs": "agree"}, "clean": {"rev-vdW-DF2": -0.46, "r²SCAN+rVV10": -0.49, "optB88-vdW": -0.44, "RPBE": -0.42}}, "rise_of_the_top_from_the_clean_face_eV": {"rev-vdW-DF2": 0.93, "r²SCAN+rVV10": 1.01, "optB88-vdW": 0.95, "RPBE": 1.2, "range": "0.27 eV, 26% of their mean size (0.08 eV without RPBE)", "signs": "agree"}, "rates": {"about": "By transition-state theory, at kT/h over the highest in free energy of the top and the two sides, with no tunnelling, diffusion or count of equivalent paths. Where two fragments meet, a constant is per site, and is to be multiplied by both coverages. The adsorbate's atoms vibrate harmonically on a rigid slab, with imaginary modes and those under 50 cm⁻¹ raised to that, which understates the entropy of what is loosely bound. They leave out the layer's own vibrations and the entropy of its arrangements.", "°C": [200, 300, 400], "forward": {"rev-vdW-DF2_zero_point_change_to_the_top_eV": -0.15, "rev-vdW-DF2_prefactor_over_the_top_at_300_°C_per_s": "8.0e+12", "log10_rate_constant_per_s": {"rev-vdW-DF2": [10.4, 10.9, 11.3], "r²SCAN+rVV10": [10.4, 10.9, 11.2], "optB88-vdW": [9.5, 10.1, 10.6], "RPBE": [10.5, 10.9, 11.3], "range": [1.0, 0.8, 0.7], "range_without_RPBE": [0.9, 0.8, 0.7]}}, "backward": {"rev-vdW-DF2_zero_point_change_to_the_top_eV": -0.01, "rev-vdW-DF2_prefactor_over_the_top_at_300_°C_per_s": "8.1e+12", "log10_rate_constant_per_s": {"rev-vdW-DF2": [2.8, 4.6, 5.8], "r²SCAN+rVV10": [1.2, 3.3, 4.7], "optB88-vdW": [2.8, 4.6, 5.9], "RPBE": [3.7, 5.3, 6.5], "range": [2.5, 2.0, 1.8], "range_without_RPBE": [1.6, 1.3, 1.2]}}, "from_the_gas": {"about": "Of an ideal gas that is trapped at every collision, and then either leaves or takes this step, on 15 sites a nm². It assumes a free way to where the path begins, which may be a ready hole in the layer, so the real chance may be orders of magnitude lower.", "collisions_per_site_and_s_at_10_Pa": [15000.0, 13000.0, 12000.0], "log10_chance_per_collision_if_the_way_in_is_free": {"rev-vdW-DF2": [0.0, 0.0, 0.0], "r²SCAN+rVV10": [0.0, 0.0, 0.0], "optB88-vdW": [0.0, 0.0, 0.0], "RPBE": [-4.6, -4.5, -4.4], "range": [4.6, 4.5, 4.4], "range_without_RPBE": [0.0, 0.0, 0.0]}}}, "in_rev-vdW-DF2": {"apart": {"HCHO*": "C to 1 Mo; O to 3 Mo", "HCO*": "C to 3 Mo; O to 3 Mo", "H*": "H to 3 Mo"}, "along_the_path": {"before": {"eV_against_the_top_on_the_structures_mesh": -0.23, "parting_C1–H2_Å": 1.15, "bonded": "C to 2 Mo; H to 1 Mo; O to 2 Mo"}, "top": {"eV_against_the_top_on_the_structures_mesh": 0.0, "parting_C1–H2_Å": 1.53, "bonded": "C to 2 Mo; H to 1 Mo; O to 2 Mo"}, "after": {"eV_against_the_top_on_the_structures_mesh": -0.55, "parting_C1–H2_Å": 2.45, "bonded": "C to 3 Mo; H to 3 Mo; O to 2 Mo"}}, "at_the_top": {"bonds_to_the_slab_Å": {"C1–Mo(s)": [2.11, 2.41], "H2–Mo(s)": [1.8], "O4–Mo(s)": [2.12, 2.23]}, "own_bonds_Å": {"C1–H3": 1.1, "C1–O4": 1.36}, "bader_charge_e": -1.04, "bader_charges_e": {"C1": 0.16, "H2": -0.14, "H3": 0.05, "O4": -1.1}, "work_function_eV": {"the_layer_alone": 4.12, "with_it": 4.1}, "wavenumbers_cm-1": "905i 229 263 342 406 547 791 860 1076 1232 1671 2923", "to_the_nearest_spectators_Å": ["H2–I(l) 2.93", "O4–I(l) 3.28", "C1–I(l) 3.32"], "structure_Å": "C1 0.00 0.00 1.61; H2 0.09 1.51 1.39; H3 0.43 -0.24 2.59; O4 -1.35 -0.16 1.58; Mo(s) -0.77 -1.66 0.03; Mo(s) 1.07 0.87 0.01; Mo(s) -1.85 0.88 -0.20; I(l) -0.90 4.12 2.26; I(l) -4.46 -1.01 2.21; I(l) 2.88 1.52 2.26"}}, "doubts": ["The barrier to getting through the layer from the gas has no estimate here, and may be what limits this step."], "run_times": ["a search for a fragment's layers with the learned potential PET-MAD (74 atoms): 528 s on 16 vCPUs (AMD EPYC).", "anneals by molecular dynamics, and relaxations with a learned potential, and not DFT (71 atoms): 73 s on one shared H100.", "relaxations with a learned potential, and not DFT (71 atoms): 1 s on one shared H100.", "rev-vdW-DF2 relaxation of a slab in our DFT code, 4 runs (71 atoms): 49 to 97 s each on 16 vCPUs (AMD EPYC).", "rev-vdW-DF2 single point on a slab in our DFT code, with a search for lower electronic states, 3 runs (71 to 75 atoms): 50 to 605 s each on 16 vCPUs (AMD EPYC, Intel Xeon).", "a search for a fragment's poses with the learned potential PET-MAD (68 atoms): 79 s on 16 vCPUs (AMD EPYC).", "a search for a step's saddles with the learned potential PET-MAD, 2 runs (68 to 75 atoms): 421 to 468 s each on 16 vCPUs (AMD EPYC).", "a search for a fragment's poses among spectators with the learned potential PET-MAD (75 atoms): 302 s on 16 vCPUs (Intel Xeon).", "rev-vdW-DF2 search for a saddle and its ends in our DFT code, with the learned potential PET-MAD choosing the steps (75 atoms): 690 s on 16 vCPUs (Intel Xeon).", "r²SCAN+rVV10 single point on a slab in our DFT code, with a search for lower electronic states, 2 runs (71 to 75 atoms): 145 to 153 s each on 16 vCPUs (AMD EPYC).", "optB88-vdW single point on a slab in our DFT code, with a search for lower electronic states, 2 runs (71 to 75 atoms): 46 to 165 s each on 16 vCPUs (AMD EPYC, Intel Xeon).", "RPBE single point on a slab in our DFT code, with a search for lower electronic states, 2 runs (71 to 75 atoms): 42 to 153 s each on 16 vCPUs (AMD EPYC, Intel Xeon).", "rev-vdW-DF2 force constants of an adsorbate by finite differences in our DFT code (75 atoms): 793 s on 16 vCPUs (Intel Xeon)."]}